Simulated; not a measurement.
{"material": "TaN on InAlP₂(110)", "family": "semiconductors under one contact", "design": {"semiconductor": "InAlP2", "face": "(110)", "contact": "TaN"}, "name": "TaN on InAlP₂(110)", "semiconductor": "InAlP2", "semiconductor_face": "(110)", "contact": "TaN", "contact_structure": "rock salt", "contact_space_group": "Fm-3m", "spin": "none, so any magnetic order is left out", "terminating_element": null, "segregated_element": null, "method": "Periodic cells of alternating semiconductor and contact, each with two interfaces and its own orientation of the contact, which takes the strain. The learned potential PET-MAD chose each cell's endings and arrangement. Our DFT code then relaxed all but the semiconductor's middle in r²SCAN (PAW, 480 eV). A barrier joins r²SCAN's Fermi level to the bulk's HSE06 band edges through the electrostatic potential in that middle, with spin–orbit coupling in the valence edge. It and the interface energy are means of the cell's two interfaces. The interface energy is against the bulk semiconductor and a bulk supercell of the strained contact that is free to distort, at the chemical potentials given, which are in the middle of any range that is left free, and against the pure element for any added atoms. That supercell has the area in which the cell was searched, and is at least 8 Å thick. The interface energy with no reservoir has each cell at the potentials that favour it least, of those that the two crystals allow with the difference between the two mixed elements held as given. A relaxation has settled once its forces are under 0.12 eV/Å and the next step promises under 0.03 eV, or once they are under 0.35 eV/Å and two steps have gained under 0.03 eV.", "check_against_measurements": {"summary": "The calculated electron barriers were compared with 84 published values, for cleanly laid metals and a few silicides on 16 semiconductors, and their difference between two semiconductors under one contact was 0.42 eV off (root mean square), or 0.38 eV without two partly finished cases. Diamond, SiC, GaN and ZnO were then set aside, as their barriers had been 0.6 to 1.2 eV off in separate checks of changing the contact, and on the other eleven it was 0.30 eV off, against 0.58 eV for predicting none, with barriers that were 0.16 eV too low on average, and nearly 0.4 eV on ZnS, ZnTe and CdTe. The difference between two contacts on one III–V crystal was worse than predicting none, and so was that between two nitrides or other such compounds on Si or Ge. On Ge, counting a later comparison, six of the seven contacts that were calculated under 0.35 eV measure 0.49 to 0.60. The ordered alloys, InAs, GaSb, AlSb, AlP, BP, BAs, BeTe, CdSe, the polar faces of CdS, compound contacts on any of these but Si and Ge, hole barriers, interface energies and the effect of changing the face are unchecked.", "properties": {"electron barrier": {"bar": "missed, with an error in a change of 0.42 eV, against a bar of 0.40 and 1.50 for predicting no change, once two partly finished cases are counted", "least_change_taken_as_resolved": "0.45 eV"}}, "failed": {"a barrier's change between two contacts on one III–V crystal": "an error in a change of 0.22 eV, against a bar of 0.40 and 0.17 for predicting no change", "a barrier's change between two nitrides or other such compounds on Si or Ge": "an error in a change of 0.36 eV, against a bar of 0.40 and 0.26 for predicting no change"}}, "notes": ["every interface is clean and at 0 K; the search lets the outer 3 to 4 Å of each crystal mix, which for a reactive metal can take up most or all of the contact, as that may be only 11 Å thick", "the search is short and can miss the lowest arrangement, and the barriers have no image lowering or band bending", "the k-mesh is shifted to leave out the zone's centre, so states at a band's very edge aren't sampled; a negative barrier means that the Fermi level lies in the band, and its size is rough", "VASP supplied the band edges' small steps from the k-mesh to the true extrema, and the spin–orbit shift", "the two mixed elements' chemical potentials differ as the energies of formation of InP and AlP do, or as nearly as the contact allows", "InAlP₂ is an ordered crystal, which stands for the alloy with equal parts"], "electron_barrier_eV": 0.77, "hole_barrier_eV": 1.46, "hse06_band_gap_eV": 2.23, "interface_energy_J_per_m2": 0.65, "interface_energy_with_no_reservoir_J_per_m2": 1.32, "values_are": "means over the cells", "cells_without_a_result": 0, "barrier_standard_error_eV": 0.1, "barrier_standard_error_is": "from these cells' scatter", "chemical_potentials_against_the_elements_eV": {"In": -0.36, "Al": -1.1, "P": -0.36, "Ta": -0.96, "N": -0.96}, "cells": [{"contact_face": "(111)", "contact_strains_percent": [5.7, -3.2], "area_angstrom2": 68.5, "formula": "Al24In21N44P45Ta39", "electron_barrier_eV": 0.72, "hole_barrier_eV": 1.51, "interface_energy_J_per_m2": 0.88, "rough_electron_barriers_at_the_semiconductors_upper_and_lower_faces_from_the_field_in_its_middle_eV": [0.61, 0.83], "k_mesh": [6, 2, 1], "largest_force_eV_per_angstrom": 0.124, "relaxation_settled": true, "thickest_mixed_layer_angstrom": 0.0, "contact_atoms": 83, "contact_atoms_over_3.6_angstrom_from_the_semiconductors": 50, "structure_from_the_learned_potential": {"lattice_angstrom": [[0.0, 5.692, 0.0], [-12.035, 0.0, 0.0], [2.616, -1.865, 42.783]], "species": ["N", "N", "N", "N", "N", "N", "N", "N", "Ta", "Ta", "Ta", "Ta", "Ta", "Ta", "Ta", "Ta", "N", "N", "N", "N", "N", "N", "N", "P", "Al", "P", "Al", "P", "Al", "In", "P", "In", "P", "In", "P", "P", "P", "Al", "P", "Al", "Al", "In", "In", "In", "P", "P", "P", "Al", "P", "Al", "P", "Al", "P", "In", "In", "In", "P", "P", "P", "Al", "P", "Al", "P", "Al", "P", "In", "In", "In", "P", "P", "P", "Al", "P", "Al", "P", "Al", "P", "In", "In", "In", "P", "P", "P", "Al", "P", "Al", "P", "Al", "P", "P", "P", "P", "In", "In", "In", "Al", "Al", "P", "Al", "P", "P", "P", "P", "In", "In", "In", "P", "Al", "Al", "P", "P", "P", "Al", "N", "N", "N", "N", "N", "Ta", "Ta", "Ta", "Ta", "Ta", "Ta", "Ta", "N", "N", "N", "N", "N", "N", "N", "N", "Ta", "Ta", "Ta", "Ta", "Ta", "Ta", "Ta", "Ta", "N", "N", "N", "N", "N", "N", "N", "N", "Ta", "Ta", "Ta", "Ta", "Ta", "Ta", "Ta", "Ta", "N", "N", "N", "N", "N", "N", "N", "N", "Ta", "Ta", "Ta", "Ta", "Ta", "Ta", "Ta", "Ta"], "cartesian_positions_angstrom": [[-2.938, 5.333, -17.828], [-11.915, 5.407, -17.907], [-10.42, 2.829, -17.84], [-8.917, 5.348, -17.772], [-7.456, 2.855, -17.806], [-5.934, 5.397, -17.774], [-1.41, 2.818, -17.87], [-4.413, 2.845, -17.794], [-4.379, 0.818, -16.673], [-1.434, 0.764, -16.799], [-7.453, 0.861, -16.635], [-10.399, 0.769, -16.626], [-2.853, 3.543, -16.388], [-9.023, 3.583, -16.341], [-5.974, 3.575, -16.384], [-11.917, 3.279, -16.391], [-1.336, 4.545, -15.546], [-10.609, 4.609, -15.456], [-2.83, 1.733, -15.413], [-5.861, 1.769, -15.399], [-4.368, 4.609, -15.433], [-7.426, 4.647, -15.434], [-12.002, 1.511, -15.444], [-9.102, 1.712, -14.646], [-0.112, 5.508, -14.438], [-2.293, 1.137, -13.846], [-7.753, 5.6, -13.876], [-5.843, 1.262, -13.745], [-4.112, 5.38, -13.742], [-10.019, 2.777, -12.331], [-11.997, 4.413, -12.246], [-1.978, 2.866, -12.048], [-8.091, 4.381, -11.922], [-6.068, 2.887, -11.85], [-4.021, 4.286, -11.73], [-10.048, 1.321, -10.185], [-1.94, 1.281, -10.051], [-11.998, 5.642, -10.142], [-6.045, 1.251, -9.944], [-8.072, 5.702, -9.96], [-3.982, 5.742, -9.904], [-10.055, 2.807, -8.071], [-1.959, 2.84, -8.028], [-6.027, 2.877, -7.985], [-12.009, 4.417, -8.077], [-8.062, 4.381, -8.001], [-3.986, 4.375, -7.978], [-8.024, 0.0, -6.018], [-10.03, 1.294, -6.018], [-4.012, 0.0, -6.018], [-6.018, 1.294, -6.018], [-12.035, 0.0, -6.018], [-2.006, 1.294, -6.018], [-10.03, 2.846, -4.012], [-6.018, 2.846, -4.012], [-2.006, 2.846, -4.012], [-8.024, 4.398, -4.012], [-4.012, 4.398, -4.012], [-12.035, 4.398, -4.012], [-8.024, 0.0, -2.006], [-10.03, 1.294, -2.006], [-4.012, 0.0, -2.006], [-6.018, 1.294, -2.006], [-12.035, 0.0, -2.006], [-2.006, 1.294, -2.006], [-10.03, 2.846, 0.0], [-6.018, 2.846, 0.0], [-2.006, 2.846, 0.0], [-8.024, 4.398, 0.0], [-4.012, 4.398, 0.0], [-12.035, 4.398, 0.0], [-8.024, 0.0, 2.006], [-10.03, 1.294, 2.006], [-4.012, 0.0, 2.006], [-6.018, 1.294, 2.006], [-12.035, 0.0, 2.006], [-2.006, 1.294, 2.006], [-10.03, 2.846, 4.012], [-6.018, 2.846, 4.012], [-2.006, 2.846, 4.012], [-8.024, 4.398, 4.012], [-4.012, 4.398, 4.012], [-12.035, 4.398, 4.012], [-8.024, 0.0, 6.018], [-10.03, 1.294, 6.018], [-4.012, 0.0, 6.018], [-6.018, 1.294, 6.018], [-12.035, 0.0, 6.018], [-2.006, 1.294, 6.018], [-3.999, 4.371, 7.985], [-8.056, 4.374, 7.984], [-12.027, 4.392, 8.051], [-6.026, 2.856, 8.013], [-1.984, 2.826, 8.047], [-10.06, 2.807, 8.052], [-8.06, 5.731, 9.907], [-4.003, 5.686, 9.936], [-6.022, 1.258, 10.015], [-12.034, 5.604, 10.103], [-1.972, 1.226, 10.065], [-10.077, 1.305, 10.14], [-3.961, 4.214, 11.77], [-8.014, 4.377, 11.81], [-6.034, 2.804, 12.013], [-10.09, 2.927, 12.139], [-1.948, 2.673, 12.138], [-0.076, 4.454, 12.217], [-7.883, 5.657, 13.721], [-3.483, 4.927, 13.89], [-3.279, 1.625, 14.326], [-9.407, 1.692, 14.33], [-6.344, 1.722, 14.354], [-0.356, 5.474, 14.578], [-1.944, 4.528, 14.996], [-0.335, 1.636, 15.094], [-4.771, 4.574, 15.187], [-7.856, 4.591, 15.213], [-10.948, 4.507, 15.263], [-1.818, 2.702, 16.025], [-10.947, 2.612, 16.076], [-9.542, 5.482, 16.157], [-6.267, 5.584, 16.202], [-4.81, 2.693, 16.067], [-7.827, 2.721, 16.112], [-3.26, 5.602, 16.426], [-6.32, 3.602, 17.463], [-3.312, 3.594, 17.5], [-9.324, 3.64, 17.503], [-7.883, 0.911, 17.372], [-0.334, 3.502, 17.5], [-4.826, 0.986, 17.482], [-10.801, 0.931, 17.504], [-1.763, 0.908, 17.464], [-6.38, 1.726, 18.757], [-4.852, 4.744, 18.598], [-9.263, 1.754, 18.804], [-7.773, 4.802, 18.599], [-0.35, 1.672, 18.729], [-10.898, 4.737, 18.573], [-3.306, 1.715, 18.817], [-1.744, 4.723, 18.59], [-4.851, 2.905, 19.872], [-3.306, 5.388, 19.995], [-7.786, 2.976, 19.919], [-6.296, 5.481, 20.063], [-10.852, 2.871, 19.852], [-9.354, 5.43, 19.96], [-1.794, 2.894, 19.922], [-0.299, 5.455, 20.077], [-7.853, 0.947, 21.084], [-6.287, 3.612, 21.352], [-10.793, 0.944, 21.095], [-9.362, 3.585, 21.275], [-1.844, 0.916, 21.098], [-0.271, 3.588, 21.328], [-4.766, 0.945, 21.112], [-3.332, 3.571, 21.316], [-6.306, 1.589, 22.509], [-4.782, 4.808, 22.43], [-9.311, 1.662, 22.541], [-7.836, 4.787, 22.384], [-0.322, 1.582, 22.512], [-10.803, 4.817, 22.411], [-3.304, 1.616, 22.573], [-1.842, 4.767, 22.399], [-9.294, 5.52, 23.834], [-7.781, 2.821, 23.604], [-0.333, 5.469, 23.827], [-10.855, 2.81, 23.585], [-3.299, 5.506, 23.899], [-1.802, 2.808, 23.622], [-6.305, 5.478, 23.87], [-4.823, 2.808, 23.642]]}, "structure_relaxed_in_r2scan": {"lattice_angstrom": [[0.0, 5.692, 0.0], [-12.035, 0.0, 0.0], [2.674, -2.095, 42.815]], "species": ["N", "N", "N", "N", "N", "N", "N", "N", "Ta", "Ta", "Ta", "Ta", "Ta", "Ta", "Ta", "Ta", "N", "N", "N", "N", "N", "N", "N", "P", "Al", "P", "Al", "P", "Al", "In", "P", "In", "P", "In", "P", "P", "P", "Al", "P", "Al", "Al", "In", "In", "In", "P", "P", "P", "Al", "P", "Al", "P", "Al", "P", "In", "In", "In", "P", "P", "P", "Al", "P", "Al", "P", "Al", "P", "In", "In", "In", "P", "P", "P", "Al", "P", "Al", "P", "Al", "P", "In", "In", "In", "P", "P", "P", "Al", "P", "Al", "P", "Al", "P", "P", "P", "P", "In", "In", "In", "Al", "Al", "P", "Al", "P", "P", "P", "P", "In", "In", "In", "P", "Al", "Al", "P", "P", "P", "Al", "N", "N", "N", "N", "N", "Ta", "Ta", "Ta", "Ta", "Ta", "Ta", "Ta", "N", "N", "N", "N", "N", "N", "N", "N", "Ta", "Ta", "Ta", "Ta", "Ta", "Ta", "Ta", "Ta", "N", "N", "N", "N", "N", "N", "N", "N", "Ta", "Ta", "Ta", "Ta", "Ta", "Ta", "Ta", "Ta", "N", "N", "N", "N", "N", "N", "N", "N", "Ta", "Ta", "Ta", "Ta", "Ta", "Ta", "Ta", "Ta"], "cartesian_positions_angstrom": [[-2.989, 5.401, -17.867], [-11.96, 5.497, -17.925], [-10.488, 2.867, -17.866], [-8.995, 5.357, -17.801], [-7.469, 2.934, -17.813], [-6.002, 5.443, -17.803], [-1.429, 2.943, -17.873], [-4.463, 2.969, -17.805], [-4.46, 0.891, -16.73], [-1.47, 0.846, -16.852], [-7.543, 0.911, -16.632], [-10.369, 0.808, -16.567], [-2.886, 3.56, -16.416], [-9.084, 3.546, -16.362], [-6.007, 3.591, -16.387], [-11.961, 3.286, -16.379], [-1.383, 4.593, -15.583], [-10.659, 4.643, -15.479], [-2.883, 1.767, -15.437], [-5.922, 1.815, -15.398], [-4.415, 4.643, -15.473], [-7.471, 4.656, -15.469], [-12.04, 1.539, -15.444], [-9.124, 1.726, -14.607], [-0.202, 5.55, -14.442], [-2.333, 1.141, -13.876], [-7.789, 5.556, -13.88], [-5.906, 1.248, -13.76], [-4.152, 5.401, -13.779], [-10.035, 2.78, -12.317], [-12.007, 4.433, -12.245], [-1.984, 2.864, -12.074], [-8.085, 4.361, -11.907], [-6.071, 2.864, -11.856], [-4.035, 4.285, -11.768], [-10.05, 1.316, -10.164], [-1.956, 1.284, -10.064], [-12.007, 5.644, -10.135], [-6.046, 1.244, -9.94], [-8.074, 5.694, -9.962], [-3.989, 5.73, -9.929], [-10.059, 2.805, -8.082], [-1.966, 2.83, -8.044], [-6.025, 2.872, -8.0], [-12.02, 4.41, -8.067], [-8.062, 4.374, -7.992], [-3.987, 4.375, -7.98], [-8.024, 0.0, -6.018], [-10.03, 1.294, -6.018], [-4.012, 0.0, -6.018], [-6.018, 1.294, -6.018], [-12.035, 0.0, -6.018], [-2.006, 1.294, -6.018], [-10.03, 2.846, -4.012], [-6.018, 2.846, -4.012], [-2.006, 2.846, -4.012], [-8.024, 4.398, -4.012], [-4.012, 4.398, -4.012], [-12.035, 4.398, -4.012], [-8.024, 0.0, -2.006], [-10.03, 1.294, -2.006], [-4.012, 0.0, -2.006], [-6.018, 1.294, -2.006], [-12.035, 0.0, -2.006], [-2.006, 1.294, -2.006], [-10.03, 2.846, 0.0], [-6.018, 2.846, 0.0], [-2.006, 2.846, 0.0], [-8.024, 4.398, 0.0], [-4.012, 4.398, 0.0], [-12.035, 4.398, 0.0], [-8.024, 0.0, 2.006], [-10.03, 1.294, 2.006], [-4.012, 0.0, 2.006], [-6.018, 1.294, 2.006], [-12.035, 0.0, 2.006], [-2.006, 1.294, 2.006], [-10.03, 2.846, 4.012], [-6.018, 2.846, 4.012], [-2.006, 2.846, 4.012], [-8.024, 4.398, 4.012], [-4.012, 4.398, 4.012], [-12.035, 4.398, 4.012], [-8.024, 0.0, 6.018], [-10.03, 1.294, 6.018], [-4.012, 0.0, 6.018], [-6.018, 1.294, 6.018], [-12.035, 0.0, 6.018], [-2.006, 1.294, 6.018], [-3.995, 4.371, 7.985], [-8.051, 4.375, 7.985], [-12.026, 4.39, 8.044], [-6.02, 2.856, 8.024], [-1.981, 2.824, 8.055], [-10.056, 2.806, 8.063], [-8.053, 5.736, 9.919], [-3.988, 5.685, 9.949], [-6.011, 1.265, 10.014], [-12.026, 5.61, 10.1], [-1.966, 1.24, 10.066], [-10.07, 1.318, 10.143], [-3.967, 4.22, 11.792], [-8.003, 4.384, 11.821], [-6.04, 2.794, 12.029], [-10.079, 2.933, 12.173], [-1.926, 2.699, 12.145], [-0.062, 4.48, 12.216], [-7.889, 5.64, 13.747], [-3.5, 4.987, 13.892], [-3.24, 1.678, 14.362], [-9.398, 1.687, 14.354], [-6.351, 1.736, 14.366], [-0.335, 5.492, 14.588], [-1.951, 4.577, 14.986], [-0.34, 1.64, 15.144], [-4.755, 4.619, 15.205], [-7.846, 4.596, 15.238], [-10.946, 4.508, 15.259], [-1.845, 2.795, 16.063], [-10.962, 2.589, 16.073], [-9.546, 5.498, 16.156], [-6.272, 5.596, 16.18], [-4.853, 2.715, 16.084], [-7.769, 2.696, 16.161], [-3.21, 5.635, 16.442], [-6.296, 3.682, 17.509], [-3.3, 3.594, 17.51], [-9.312, 3.658, 17.511], [-7.824, 0.982, 17.451], [-0.303, 3.535, 17.55], [-4.805, 1.076, 17.47], [-10.8, 0.961, 17.497], [-1.773, 0.998, 17.519], [-6.295, 1.7, 18.943], [-4.759, 4.768, 18.598], [-9.302, 1.731, 18.917], [-7.82, 4.828, 18.578], [-0.308, 1.726, 18.804], [-10.826, 4.807, 18.579], [-3.305, 1.705, 18.959], [-1.734, 4.756, 18.568], [-4.796, 2.959, 19.879], [-3.275, 5.34, 20.043], [-7.78, 2.96, 19.861], [-6.292, 5.328, 20.048], [-10.809, 2.913, 19.895], [-9.324, 5.374, 20.028], [-1.794, 2.917, 19.917], [-0.287, 5.315, 20.091], [-7.79, 0.818, 21.112], [-6.283, 3.504, 21.371], [-10.842, 0.842, 21.067], [-9.287, 3.513, 21.362], [-1.796, 0.829, 21.083], [-0.257, 3.512, 21.341], [-4.821, 0.816, 21.128], [-3.276, 3.511, 21.406], [-6.308, 1.425, 22.6], [-4.78, 4.719, 22.426], [-9.326, 1.461, 22.53], [-7.785, 4.706, 22.433], [-0.313, 1.457, 22.559], [-10.808, 4.718, 22.415], [-3.309, 1.447, 22.584], [-1.776, 4.717, 22.418], [-9.312, 5.36, 23.863], [-7.832, 2.666, 23.561], [-0.293, 5.381, 23.888], [-10.824, 2.673, 23.513], [-3.253, 5.349, 23.912], [-1.834, 2.676, 23.566], [-6.249, 5.324, 23.906], [-4.848, 2.666, 23.618]]}}, {"contact_face": "(111)", "contact_strains_percent": [3.0, -3.6], "area_angstrom2": 91.3, "formula": "Al28In28N63P56Ta56", "electron_barrier_eV": 0.97, "hole_barrier_eV": 1.26, "interface_energy_J_per_m2": 0.59, "rough_electron_barriers_at_the_semiconductors_upper_and_lower_faces_from_the_field_in_its_middle_eV": [1.23, 0.71], "k_mesh": [4, 2, 1], "largest_force_eV_per_angstrom": 0.101, "relaxation_settled": true, "thickest_mixed_layer_angstrom": 0.0, "contact_atoms": 119, "contact_atoms_over_3.6_angstrom_from_the_semiconductors": 88, "structure_from_the_learned_potential": {"lattice_angstrom": [[8.024, 0.0, 0.0], [0.0, 11.384, 0.0], [1.063, -3.101, 42.633]], "species": ["N", "N", "N", "N", "N", "N", "N", "N", "N", "N", "N", "Ta", "Ta", "Ta", "Ta", "Ta", "Ta", "Ta", "Ta", "Ta", "Ta", "Ta", "N", "N", "N", "N", "N", "N", "N", "N", "P", "P", "P", "Al", "Al", "Al", "P", "Al", "In", "In", "In", "P", "In", "P", "P", "P", "P", "P", "P", "P", "Al", "Al", "Al", "Al", "In", "In", "In", "In", "P", "P", "P", "P", "Al", "P", "Al", "P", "Al", "P", "Al", "P", "In", "In", "In", "In", "P", "P", "P", "P", "Al", "P", "Al", "P", "Al", "P", "Al", "P", "In", "In", "In", "In", "P", "P", "P", "P", "Al", "P", "Al", "P", "Al", "P", "Al", "P", "In", "In", "In", "In", "P", "P", "P", "P", "Al", "P", "Al", "P", "Al", "P", "Al", "P", "P", "P", "P", "P", "In", "In", "In", "In", "P", "Al", "Al", "P", "Al", "Al", "P", "P", "In", "P", "P", "In", "P", "In", "P", "In", "Ta", "Ta", "N", "N", "N", "N", "N", "N", "N", "N", "N", "N", "N", "Ta", "Ta", "Ta", "Ta", "Ta", "Ta", "Ta", "Ta", "Ta", "Ta", "N", "N", "N", "N", "N", "N", "N", "N", "N", "N", "N", "Ta", "Ta", "Ta", "Ta", "Ta", "Ta", "Ta", "Ta", "Ta", "Ta", "Ta", "N", "N", "N", "N", "N", "N", "N", "N", "N", "N", "N", "Ta", "Ta", "Ta", "Ta", "Ta", "Ta", "Ta", "Ta", "Ta", "Ta", "Ta", "N", "N", "N", "N", "N", "N", "N", "N", "N", "N", "N", "Ta", "Ta", "Ta", "Ta", "Ta", "Ta", "Ta", "Ta", "Ta", "Ta", "Ta"], "cartesian_positions_angstrom": [[2.271, 9.134, -17.796], [4.503, 7.289, -17.794], [7.279, 8.212, -17.827], [3.635, 3.883, -17.696], [6.76, 5.033, -17.614], [0.81, 3.104, -17.672], [5.812, 1.956, -17.74], [2.986, 1.009, -17.583], [1.564, 5.915, -17.681], [5.206, 10.32, -17.646], [-0.0, 11.133, -17.694], [4.893, 5.417, -16.671], [7.908, 6.528, -16.501], [3.365, 10.484, -16.52], [0.612, 9.332, -16.416], [1.192, 1.279, -16.359], [2.783, 7.444, -16.352], [6.34, 0.348, -16.3], [7.101, 3.258, -16.309], [1.988, 4.268, -16.244], [4.223, 2.324, -16.21], [5.738, 8.636, -16.322], [3.979, 8.843, -15.479], [6.064, 6.82, -15.444], [3.27, 5.651, -15.342], [0.24, 4.754, -15.314], [4.518, 0.428, -15.312], [5.314, 3.815, -15.313], [6.888, 9.928, -15.303], [1.73, 10.85, -15.132], [1.144, 7.705, -14.486], [2.424, 2.503, -14.457], [7.332, 1.646, -14.395], [0.066, 10.822, -14.133], [4.324, 4.832, -14.032], [3.185, 0.216, -14.032], [5.924, 6.593, -13.741], [0.067, 5.66, -13.724], [5.86, 8.608, -12.182], [6.324, 2.69, -12.125], [1.898, 8.55, -12.119], [3.846, 10.209, -12.158], [2.115, 2.798, -11.9], [7.917, 10.075, -11.933], [4.211, 4.135, -11.833], [0.186, 4.376, -11.801], [2.077, 6.98, -10.126], [6.027, 7.062, -10.097], [6.011, 1.237, -10.064], [1.971, 1.207, -9.983], [3.984, 11.339, -10.051], [4.102, 5.686, -10.022], [0.021, 5.767, -9.932], [7.978, 11.338, -9.941], [2.048, 8.51, -8.049], [6.001, 2.832, -8.045], [6.015, 8.529, -8.019], [1.999, 2.855, -8.012], [4.028, 10.087, -8.034], [4.011, 4.402, -8.027], [8.009, 4.401, -8.003], [0.021, 10.036, -7.986], [0.0, 0.0, -6.018], [6.018, 6.986, -6.018], [0.0, 5.692, -6.018], [6.018, 1.294, -6.018], [4.012, 0.0, -6.018], [2.006, 6.986, -6.018], [4.012, 5.692, -6.018], [2.006, 1.294, -6.018], [6.018, 8.538, -4.012], [6.018, 2.846, -4.012], [2.006, 8.538, -4.012], [2.006, 2.846, -4.012], [0.0, 10.09, -4.012], [0.0, 4.398, -4.012], [4.012, 10.09, -4.012], [4.012, 4.398, -4.012], [0.0, 0.0, -2.006], [6.018, 6.986, -2.006], [0.0, 5.692, -2.006], [6.018, 1.294, -2.006], [4.012, 0.0, -2.006], [2.006, 6.986, -2.006], [4.012, 5.692, -2.006], [2.006, 1.294, -2.006], [6.018, 8.538, 0.0], [6.018, 2.846, 0.0], [2.006, 8.538, 0.0], [2.006, 2.846, 0.0], [0.0, 10.09, 0.0], [0.0, 4.398, 0.0], [4.012, 10.09, 0.0], [4.012, 4.398, 0.0], [0.0, 0.0, 2.006], [6.018, 6.986, 2.006], [0.0, 5.692, 2.006], [6.018, 1.294, 2.006], [4.012, 0.0, 2.006], [2.006, 6.986, 2.006], [4.012, 5.692, 2.006], [2.006, 1.294, 2.006], [6.018, 8.538, 4.012], [6.018, 2.846, 4.012], [2.006, 8.538, 4.012], [2.006, 2.846, 4.012], [0.0, 10.09, 4.012], [0.0, 4.398, 4.012], [4.012, 10.09, 4.012], [4.012, 4.398, 4.012], [0.0, 0.0, 6.018], [6.018, 6.986, 6.018], [0.0, 5.692, 6.018], [6.018, 1.294, 6.018], [4.012, 0.0, 6.018], [2.006, 6.986, 6.018], [4.012, 5.692, 6.018], [2.006, 1.294, 6.018], [7.958, 10.049, 8.002], [4.062, 10.055, 8.01], [4.071, 4.418, 8.021], [7.962, 4.434, 8.038], [1.999, 2.972, 7.944], [1.998, 8.571, 7.975], [6.021, 2.773, 8.126], [6.007, 8.432, 8.089], [2.003, 1.239, 9.722], [7.984, 11.454, 9.929], [4.055, 11.472, 9.938], [1.995, 6.862, 9.947], [4.007, 5.59, 10.099], [7.984, 5.613, 10.123], [6.025, 1.418, 10.304], [5.991, 6.997, 10.27], [2.053, 8.764, 11.481], [0.176, 10.28, 11.998], [3.726, 4.265, 12.032], [1.92, 2.257, 11.998], [3.857, 10.359, 12.036], [6.005, 9.007, 11.97], [0.222, 4.31, 12.072], [5.996, 3.174, 12.656], [1.925, 11.26, 13.862], [1.988, 4.742, 13.985], [2.374, 9.552, 14.827], [3.106, 1.218, 14.848], [1.692, 6.476, 14.792], [0.258, 11.649, 14.888], [0.974, 3.389, 14.942], [3.723, 4.257, 14.896], [6.015, 2.316, 14.836], [4.584, 7.461, 14.967], [5.353, 10.574, 15.046], [7.494, 8.438, 15.032], [6.703, 5.42, 15.044], [5.763, 8.79, 15.827], [4.826, 5.61, 15.717], [6.56, 0.623, 15.806], [8.002, 6.669, 15.829], [4.179, 2.529, 15.928], [7.252, 3.684, 16.109], [2.819, 7.943, 15.972], [3.598, 10.867, 16.062], [0.679, 9.839, 16.139], [1.38, 1.783, 16.022], [4.874, 0.954, 17.335], [5.398, 4.082, 17.148], [1.076, 7.973, 17.288], [4.127, 9.182, 17.395], [7.669, 1.815, 17.311], [6.891, 10.183, 17.284], [6.28, 7.196, 17.373], [3.406, 6.152, 17.24], [2.645, 2.914, 17.439], [1.929, 11.351, 17.364], [0.41, 5.13, 17.353], [3.85, 4.476, 18.567], [0.817, 3.332, 18.434], [6.045, 2.477, 18.52], [4.49, 7.396, 18.574], [1.708, 6.394, 18.601], [6.634, 5.312, 18.546], [5.338, 10.627, 18.68], [2.226, 9.476, 18.473], [7.512, 8.58, 18.611], [3.17, 1.216, 18.693], [0.141, 11.446, 18.536], [4.3, 2.645, 19.813], [1.32, 1.556, 19.726], [6.573, 0.768, 19.856], [5.066, 5.888, 19.959], [2.036, 4.51, 19.828], [7.318, 3.686, 19.955], [5.72, 8.75, 19.83], [2.87, 7.949, 19.902], [7.849, 6.746, 19.687], [3.462, 10.735, 19.799], [0.718, 9.938, 20.012], [3.186, 6.066, 20.974], [0.443, 5.231, 21.107], [5.454, 4.037, 20.931], [4.134, 9.285, 21.204], [1.06, 8.055, 21.077], [6.345, 7.178, 21.236], [4.717, 0.825, 21.037], [1.932, 11.368, 21.202], [6.87, 10.244, 21.025], [2.566, 2.798, 21.108], [7.842, 1.968, 21.234], [3.813, 4.362, 22.36], [0.972, 3.511, 22.359], [5.945, 2.294, 22.247], [4.415, 7.423, 22.256], [1.69, 6.443, 22.535], [6.676, 5.242, 22.345], [5.33, 10.695, 22.509], [2.265, 9.461, 22.327], [7.504, 8.713, 22.461], [3.198, 1.274, 22.55], [0.114, 11.484, 22.414], [2.886, 7.91, 23.757], [7.827, 6.798, 23.552], [5.09, 5.908, 23.648], [3.497, 10.815, 23.687], [0.728, 9.907, 23.856], [5.651, 8.8, 23.638], [4.377, 2.654, 23.757], [1.322, 1.647, 23.585], [6.524, 0.69, 23.741], [2.147, 4.645, 23.803], [7.229, 3.543, 23.642]]}, "structure_relaxed_in_r2scan": {"lattice_angstrom": [[8.024, 0.0, 0.0], [0.0, 11.384, 0.0], [1.125, -3.03, 42.667]], "species": ["N", "N", "N", "N", "N", "N", "N", "N", "N", "N", "N", "Ta", "Ta", "Ta", "Ta", "Ta", "Ta", "Ta", "Ta", "Ta", "Ta", "Ta", "N", "N", "N", "N", "N", "N", "N", "N", "P", "P", "P", "Al", "Al", "Al", "P", "Al", "In", "In", "In", "P", "In", "P", "P", "P", "P", "P", "P", "P", "Al", "Al", "Al", "Al", "In", "In", "In", "In", "P", "P", "P", "P", "Al", "P", "Al", "P", "Al", "P", "Al", "P", "In", "In", "In", "In", "P", "P", "P", "P", "Al", "P", "Al", "P", "Al", "P", "Al", "P", "In", "In", "In", "In", "P", "P", "P", "P", "Al", "P", "Al", "P", "Al", "P", "Al", "P", "In", "In", "In", "In", "P", "P", "P", "P", "Al", "P", "Al", "P", "Al", "P", "Al", "P", "P", "P", "P", "P", "In", "In", "In", "In", "P", "Al", "Al", "P", "Al", "Al", "P", "P", "In", "P", "P", "In", "P", "In", "P", "In", "Ta", "Ta", "N", "N", "N", "N", "N", "N", "N", "N", "N", "N", "N", "Ta", "Ta", "Ta", "Ta", "Ta", "Ta", "Ta", "Ta", "Ta", "Ta", "N", "N", "N", "N", "N", "N", "N", "N", "N", "N", "N", "Ta", "Ta", "Ta", "Ta", "Ta", "Ta", "Ta", "Ta", "Ta", "Ta", "Ta", "N", "N", "N", "N", "N", "N", "N", "N", "N", "N", "N", "Ta", "Ta", "Ta", "Ta", "Ta", "Ta", "Ta", "Ta", "Ta", "Ta", "Ta", "N", "N", "N", "N", "N", "N", "N", "N", "N", "N", "N", "Ta", "Ta", "Ta", "Ta", "Ta", "Ta", "Ta", "Ta", "Ta", "Ta", "Ta"], "cartesian_positions_angstrom": [[2.246, 9.184, -17.874], [4.54, 7.316, -17.845], [7.244, 8.163, -17.814], [3.6, 3.88, -17.755], [6.743, 5.095, -17.642], [0.77, 3.13, -17.667], [5.831, 1.961, -17.76], [2.977, 1.04, -17.589], [1.479, 5.882, -17.722], [5.206, 10.272, -17.672], [0.008, 11.19, -17.725], [4.842, 5.453, -16.745], [7.947, 6.561, -16.481], [3.347, 10.49, -16.564], [0.675, 9.321, -16.401], [1.187, 1.329, -16.338], [2.792, 7.444, -16.435], [6.336, 0.418, -16.333], [7.111, 3.263, -16.287], [2.019, 4.237, -16.257], [4.204, 2.352, -16.204], [5.796, 8.706, -16.273], [3.994, 8.84, -15.52], [6.075, 6.855, -15.482], [3.252, 5.646, -15.36], [0.223, 4.755, -15.341], [4.53, 0.414, -15.336], [5.313, 3.843, -15.347], [6.947, 9.972, -15.304], [1.76, 10.879, -15.128], [1.172, 7.697, -14.521], [2.418, 2.494, -14.451], [7.316, 1.678, -14.394], [0.096, 10.869, -14.138], [4.326, 4.854, -14.055], [3.239, 0.197, -14.042], [5.928, 6.602, -13.771], [0.05, 5.632, -13.739], [5.865, 8.616, -12.212], [6.262, 2.649, -12.158], [1.914, 8.504, -12.139], [3.838, 10.197, -12.142], [2.085, 2.809, -11.905], [7.942, 10.058, -11.952], [4.18, 4.155, -11.851], [0.129, 4.352, -11.81], [2.066, 6.967, -10.11], [6.023, 7.064, -10.11], [6.002, 1.235, -10.052], [1.966, 1.21, -9.99], [3.978, 11.335, -10.04], [4.098, 5.677, -10.022], [0.007, 5.752, -9.947], [7.976, 11.33, -9.96], [2.039, 8.506, -8.058], [6.004, 2.828, -8.052], [6.014, 8.519, -8.033], [1.997, 2.85, -8.027], [4.022, 10.076, -8.023], [4.011, 4.393, -8.019], [8.007, 4.396, -8.0], [0.014, 10.035, -7.986], [0.0, 0.0, -6.018], [6.018, 6.986, -6.018], [0.0, 5.692, -6.018], [6.018, 1.294, -6.018], [4.012, 0.0, -6.018], [2.006, 6.986, -6.018], [4.012, 5.692, -6.018], [2.006, 1.294, -6.018], [6.018, 8.538, -4.012], [6.018, 2.846, -4.012], [2.006, 8.538, -4.012], [2.006, 2.846, -4.012], [0.0, 10.09, -4.012], [0.0, 4.398, -4.012], [4.012, 10.09, -4.012], [4.012, 4.398, -4.012], [0.0, 0.0, -2.006], [6.018, 6.986, -2.006], [0.0, 5.692, -2.006], [6.018, 1.294, -2.006], [4.012, 0.0, -2.006], [2.006, 6.986, -2.006], [4.012, 5.692, -2.006], [2.006, 1.294, -2.006], [6.018, 8.538, 0.0], [6.018, 2.846, 0.0], [2.006, 8.538, 0.0], [2.006, 2.846, 0.0], [0.0, 10.09, 0.0], [0.0, 4.398, 0.0], [4.012, 10.09, 0.0], [4.012, 4.398, 0.0], [0.0, 0.0, 2.006], [6.018, 6.986, 2.006], [0.0, 5.692, 2.006], [6.018, 1.294, 2.006], [4.012, 0.0, 2.006], [2.006, 6.986, 2.006], [4.012, 5.692, 2.006], [2.006, 1.294, 2.006], [6.018, 8.538, 4.012], [6.018, 2.846, 4.012], [2.006, 8.538, 4.012], [2.006, 2.846, 4.012], [0.0, 10.09, 4.012], [0.0, 4.398, 4.012], [4.012, 10.09, 4.012], [4.012, 4.398, 4.012], [0.0, 0.0, 6.018], [6.018, 6.986, 6.018], [0.0, 5.692, 6.018], [6.018, 1.294, 6.018], [4.012, 0.0, 6.018], [2.006, 6.986, 6.018], [4.012, 5.692, 6.018], [2.006, 1.294, 6.018], [7.96, 10.036, 8.002], [4.067, 10.045, 8.005], [4.068, 4.401, 8.014], [7.968, 4.416, 8.026], [2.002, 2.948, 7.962], [2.004, 8.561, 8.003], [6.025, 2.767, 8.135], [6.01, 8.418, 8.107], [2.007, 1.19, 9.708], [7.99, 11.413, 9.954], [4.06, 11.43, 9.952], [2.002, 6.849, 9.957], [3.999, 5.558, 10.104], [8.008, 5.582, 10.12], [6.029, 1.395, 10.301], [5.996, 6.955, 10.272], [2.037, 8.708, 11.538], [0.151, 10.229, 12.025], [3.704, 4.193, 12.018], [1.927, 2.201, 11.988], [3.87, 10.297, 12.043], [6.009, 8.92, 11.992], [0.248, 4.255, 12.055], [6.001, 3.132, 12.611], [1.937, 11.324, 13.845], [1.991, 4.73, 13.998], [2.351, 9.553, 14.769], [3.098, 1.284, 14.818], [1.674, 6.462, 14.79], [0.255, 11.668, 14.851], [0.94, 3.413, 14.938], [3.733, 4.323, 14.906], [5.995, 2.301, 14.87], [4.571, 7.471, 14.98], [5.318, 10.594, 15.07], [7.462, 8.441, 15.042], [6.693, 5.447, 15.012], [5.733, 8.804, 15.824], [4.866, 5.639, 15.776], [6.597, 0.608, 15.797], [7.992, 6.648, 15.815], [4.145, 2.581, 15.904], [7.252, 3.646, 16.112], [2.771, 7.996, 15.922], [3.565, 10.913, 16.037], [0.659, 9.853, 16.126], [1.341, 1.802, 16.045], [4.846, 0.992, 17.287], [5.367, 4.068, 17.138], [1.078, 7.95, 17.26], [4.093, 9.178, 17.348], [7.618, 1.778, 17.301], [6.864, 10.161, 17.29], [6.259, 7.184, 17.355], [3.395, 6.228, 17.248], [2.645, 2.93, 17.417], [1.977, 11.42, 17.348], [0.375, 5.14, 17.352], [3.81, 4.54, 18.569], [0.786, 3.329, 18.388], [6.035, 2.496, 18.522], [4.495, 7.401, 18.59], [1.673, 6.367, 18.611], [6.573, 5.316, 18.554], [5.338, 10.694, 18.691], [2.208, 9.488, 18.426], [7.54, 8.55, 18.603], [3.196, 1.219, 18.728], [0.167, 11.446, 18.512], [4.285, 2.678, 19.822], [1.326, 1.578, 19.774], [6.582, 0.768, 19.858], [5.076, 5.93, 19.988], [2.029, 4.503, 19.821], [7.345, 3.732, 19.922], [5.745, 8.772, 19.768], [2.878, 7.951, 19.879], [7.792, 6.711, 19.711], [3.476, 10.708, 19.797], [0.729, 10.008, 19.977], [3.182, 6.06, 20.971], [0.491, 5.284, 21.111], [5.468, 4.05, 20.916], [4.198, 9.26, 21.19], [1.045, 8.131, 20.984], [6.357, 7.242, 21.276], [4.717, 0.849, 21.067], [1.972, 11.372, 21.203], [6.866, 10.264, 21.002], [2.57, 2.848, 21.138], [7.807, 2.038, 21.255], [3.843, 4.442, 22.348], [1.005, 3.556, 22.376], [5.904, 2.288, 22.288], [4.43, 7.426, 22.255], [1.714, 6.554, 22.468], [6.708, 5.304, 22.307], [5.34, 10.708, 22.512], [2.298, 9.479, 22.25], [7.575, 8.749, 22.484], [3.198, 1.315, 22.559], [0.106, 11.549, 22.346], [2.947, 8.032, 23.727], [7.897, 6.833, 23.55], [5.16, 5.947, 23.634], [3.479, 10.869, 23.679], [0.826, 10.02, 23.781], [5.698, 8.848, 23.636], [4.335, 2.78, 23.772], [1.314, 1.676, 23.567], [6.576, 0.712, 23.788], [2.192, 4.74, 23.789], [7.24, 3.576, 23.553]]}}, {"contact_face": "(111)", "contact_strains_percent": [5.7, 3.2], "area_angstrom2": 91.3, "formula": "Al33In28N58P60Ta48", "electron_barrier_eV": 0.63, "hole_barrier_eV": 1.6, "interface_energy_J_per_m2": 0.47, "rough_electron_barriers_at_the_semiconductors_upper_and_lower_faces_from_the_field_in_its_middle_eV": [0.57, 0.69], "k_mesh": [6, 2, 1], "largest_force_eV_per_angstrom": 0.094, "relaxation_settled": true, "thickest_mixed_layer_angstrom": 0.4, "contact_atoms": 106, "contact_atoms_over_3.6_angstrom_from_the_semiconductors": 63, "structure_from_the_learned_potential": {"lattice_angstrom": [[0.0, 5.692, 0.0], [-16.047, 0.0, 0.0], [-7.414, -1.94, 42.759]], "species": ["N", "N", "N", "N", "N", "N", "N", "N", "N", "N", "Ta", "Ta", "Ta", "Ta", "Ta", "Ta", "Ta", "Ta", "Ta", "N", "N", "N", "N", "N", "N", "N", "N", "N", "N", "Al", "P", "P", "P", "P", "Al", "Al", "Al", "P", "In", "In", "In", "In", "P", "P", "P", "P", "P", "Al", "P", "Al", "P", "Al", "Al", "In", "In", "In", "In", "P", "P", "P", "P", "Al", "P", "Al", "P", "Al", "P", "Al", "P", "In", "In", "In", "In", "P", "P", "P", "P", "Al", "P", "Al", "P", "Al", "P", "Al", "P", "In", "In", "In", "In", "P", "P", "P", "P", "Al", "P", "Al", "P", "Al", "P", "Al", "P", "In", "In", "In", "In", "P", "P", "P", "P", "Al", "P", "Al", "P", "Al", "P", "Al", "P", "P", "P", "P", "In", "P", "In", "In", "In", "Al", "Al", "Al", "P", "P", "Al", "P", "P", "P", "In", "In", "P", "P", "P", "In", "In", "Al", "P", "P", "Al", "Al", "Al", "P", "P", "N", "N", "N", "N", "N", "N", "N", "N", "Al", "Ta", "Ta", "Ta", "Ta", "Ta", "Ta", "Ta", "Ta", "Ta", "N", "N", "N", "N", "N", "N", "N", "N", "N", "N", "Ta", "Ta", "Ta", "Ta", "Ta", "Ta", "Ta", "Ta", "Ta", "Ta", "N", "N", "N", "N", "N", "N", "N", "N", "N", "N", "Ta", "Ta", "Ta", "Ta", "Ta", "Ta", "Ta", "Ta", "Ta", "Ta", "N", "N", "N", "N", "N", "N", "N", "N", "N", "N", "Ta", "Ta", "Ta", "Ta", "Ta", "Ta", "Ta", "Ta", "Ta", "Ta"], "cartesian_positions_angstrom": [[-11.77, 5.641, -17.993], [-7.026, 2.826, -17.892], [-15.003, 5.595, -17.728], [-2.16, 5.522, -17.768], [-5.466, 5.517, -17.842], [-13.428, 2.89, -17.881], [-10.371, 2.694, -17.907], [-0.612, 2.872, -17.844], [-3.827, 2.941, -17.8], [-8.794, 5.623, -17.808], [-7.103, 0.854, -16.754], [-3.849, 0.916, -16.696], [-0.562, 0.893, -16.707], [-8.716, 3.638, -16.711], [-2.266, 3.705, -16.492], [-5.488, 3.664, -16.512], [-15.028, 3.654, -16.457], [-10.368, 0.49, -16.416], [-11.982, 3.177, -16.317], [-8.742, 1.806, -15.693], [-10.441, 4.362, -15.709], [-2.227, 1.846, -15.511], [-5.532, 1.818, -15.528], [-0.587, 4.678, -15.518], [-7.16, 4.611, -15.572], [-3.871, 4.655, -15.503], [-15.248, 1.951, -15.471], [-11.909, 1.459, -15.486], [-13.406, 4.238, -15.428], [-12.781, 5.741, -14.498], [-9.263, 1.208, -14.157], [-14.683, 1.314, -13.999], [-2.138, 1.288, -13.873], [-5.696, 1.256, -13.886], [-7.482, 5.393, -13.904], [-0.365, 5.43, -13.819], [-3.911, 5.44, -13.811], [-12.042, 4.554, -12.352], [-10.056, 2.893, -12.341], [-14.004, 2.928, -12.134], [-5.969, 2.787, -11.9], [-2.013, 2.796, -11.865], [-7.964, 4.287, -11.924], [-0.041, 4.314, -11.832], [-3.991, 4.322, -11.792], [-10.05, 1.355, -10.22], [-13.992, 1.324, -10.128], [-12.011, 5.686, -10.186], [-6.027, 1.227, -9.947], [-8.07, 5.701, -10.02], [-1.993, 1.234, -9.917], [-15.999, 5.719, -9.949], [-4.008, 5.679, -9.875], [-10.064, 2.806, -8.085], [-13.976, 2.828, -8.051], [-6.069, 2.862, -7.994], [-1.969, 2.872, -7.978], [-12.014, 4.436, -8.108], [-8.078, 4.401, -8.026], [-15.99, 4.384, -7.996], [-4.018, 4.345, -7.952], [-12.035, 0.0, -6.018], [-14.041, 1.294, -6.018], [-8.024, 0.0, -6.018], [-10.03, 1.294, -6.018], [-4.012, 0.0, -6.018], [-6.018, 1.294, -6.018], [-16.047, 0.0, -6.018], [-2.006, 1.294, -6.018], [-14.041, 2.846, -4.012], [-10.03, 2.846, -4.012], [-6.018, 2.846, -4.012], [-2.006, 2.846, -4.012], [-12.035, 4.398, -4.012], [-8.024, 4.398, -4.012], [-4.012, 4.398, -4.012], [-16.047, 4.398, -4.012], [-12.035, 0.0, -2.006], [-14.041, 1.294, -2.006], [-8.024, 0.0, -2.006], [-10.03, 1.294, -2.006], [-4.012, 0.0, -2.006], [-6.018, 1.294, -2.006], [-16.047, 0.0, -2.006], [-2.006, 1.294, -2.006], [-14.041, 2.846, 0.0], [-10.03, 2.846, 0.0], [-6.018, 2.846, 0.0], [-2.006, 2.846, 0.0], [-12.035, 4.398, 0.0], [-8.024, 4.398, 0.0], [-4.012, 4.398, 0.0], [-16.047, 4.398, 0.0], [-12.035, 0.0, 2.006], [-14.041, 1.294, 2.006], [-8.024, 0.0, 2.006], [-10.03, 1.294, 2.006], [-4.012, 0.0, 2.006], [-6.018, 1.294, 2.006], [-16.047, 0.0, 2.006], [-2.006, 1.294, 2.006], [-14.041, 2.846, 4.012], [-10.03, 2.846, 4.012], [-6.018, 2.846, 4.012], [-2.006, 2.846, 4.012], [-12.035, 4.398, 4.012], [-8.024, 4.398, 4.012], [-4.012, 4.398, 4.012], [-16.047, 4.398, 4.012], [-12.035, 0.0, 6.018], [-14.041, 1.294, 6.018], [-8.024, 0.0, 6.018], [-10.03, 1.294, 6.018], [-4.012, 0.0, 6.018], [-6.018, 1.294, 6.018], [-16.047, 0.0, 6.018], [-2.006, 1.294, 6.018], [-8.024, 4.391, 7.965], [-12.092, 4.363, 7.996], [-3.961, 4.367, 8.005], [-10.056, 2.883, 7.964], [-0.008, 4.398, 8.104], [-5.996, 2.879, 7.969], [-14.095, 2.785, 8.088], [-1.967, 2.78, 8.096], [-8.03, 5.805, 9.842], [-12.069, 5.69, 9.94], [-3.988, 5.685, 9.959], [-10.078, 1.31, 9.955], [-5.978, 1.31, 9.967], [-0.014, 5.564, 10.205], [-14.074, 1.226, 10.166], [-1.992, 1.237, 10.191], [-8.035, 4.421, 11.703], [-10.058, 2.975, 11.848], [-6.012, 2.986, 11.851], [-12.102, 4.436, 11.935], [-3.965, 4.445, 11.966], [-0.007, 4.039, 12.2], [-13.9, 2.654, 12.284], [-2.17, 2.653, 12.334], [-8.037, 5.554, 13.696], [-9.789, 1.402, 13.786], [-6.326, 1.444, 13.801], [-11.637, 5.657, 13.868], [-4.458, 5.726, 13.872], [-16.039, 3.897, 14.525], [-12.945, 1.883, 14.667], [-3.123, 1.866, 14.727], [-0.0, 2.136, 15.357], [-8.039, 4.744, 15.353], [-1.424, 4.709, 15.453], [-14.617, 4.714, 15.474], [-11.307, 4.733, 15.437], [-9.672, 1.939, 15.417], [-4.825, 4.824, 15.424], [-6.366, 1.968, 15.458], [-4.858, 3.057, 16.006], [-13.044, 5.654, 16.364], [-0.01, 0.383, 16.345], [-11.347, 2.894, 16.379], [-3.04, 5.509, 16.439], [-8.021, 3.019, 16.42], [-14.396, 2.799, 16.588], [-1.617, 2.854, 16.605], [-9.658, 5.677, 16.56], [-6.416, 5.701, 16.592], [-6.346, 3.701, 17.667], [-3.485, 3.633, 17.493], [-11.331, 0.969, 17.62], [-9.683, 3.681, 17.688], [-4.78, 0.896, 17.748], [-12.807, 3.936, 17.727], [-8.089, 1.046, 17.629], [-14.475, 0.786, 17.78], [-1.604, 0.826, 17.719], [-16.052, 3.757, 17.816], [-0.037, 1.828, 18.809], [-14.444, 4.576, 19.028], [-3.194, 1.949, 18.777], [-1.767, 4.564, 18.872], [-6.487, 1.794, 18.84], [-4.78, 4.684, 18.851], [-9.693, 1.773, 18.908], [-8.04, 4.795, 18.74], [-12.854, 1.964, 18.794], [-11.137, 4.854, 18.826], [-14.514, 2.556, 20.16], [-12.779, 5.713, 20.073], [-1.531, 2.704, 20.196], [-0.17, 5.578, 20.105], [-4.909, 2.701, 20.121], [-3.203, 5.781, 20.006], [-8.056, 2.95, 19.998], [-6.445, 5.58, 20.153], [-11.231, 2.949, 20.073], [-9.546, 5.517, 20.199], [-1.744, 0.794, 21.413], [0.095, 3.722, 21.383], [-4.726, 0.774, 21.354], [-3.255, 3.812, 21.165], [-8.05, 1.043, 21.25], [-6.522, 3.658, 21.441], [-11.166, 0.98, 21.191], [-9.582, 3.638, 21.423], [-14.49, 0.659, 21.301], [-12.928, 3.723, 21.22], [0.016, 1.671, 22.451], [-14.288, 4.643, 22.603], [-3.294, 1.992, 22.473], [-1.618, 4.573, 22.496], [-6.365, 1.683, 22.546], [-4.879, 4.625, 22.465], [-9.674, 1.68, 22.622], [-8.084, 4.857, 22.509], [-12.847, 1.803, 22.494], [-11.269, 4.758, 22.428], [-3.278, 5.577, 23.657], [-1.586, 2.686, 23.668], [-6.431, 5.478, 23.816], [-4.891, 2.899, 23.794], [-9.688, 5.539, 23.895], [-7.988, 2.808, 23.668], [-12.769, 5.574, 23.901], [-11.19, 2.886, 23.769], [0.025, 5.5, 23.716], [-14.578, 2.785, 23.741]]}, "structure_relaxed_in_r2scan": {"lattice_angstrom": [[0.0, 5.692, 0.0], [-16.047, 0.0, 0.0], [-7.392, -2.046, 42.854]], "species": ["N", "N", "N", "N", "N", "N", "N", "N", "N", "N", "Ta", "Ta", "Ta", "Ta", "Ta", "Ta", "Ta", "Ta", "Ta", "N", "N", "N", "N", "N", "N", "N", "N", "N", "N", "Al", "P", "P", "P", "P", "Al", "Al", "Al", "P", "In", "In", "In", "In", "P", "P", "P", "P", "P", "Al", "P", "Al", "P", "Al", "Al", "In", "In", "In", "In", "P", "P", "P", "P", "Al", "P", "Al", "P", "Al", "P", "Al", "P", "In", "In", "In", "In", "P", "P", "P", "P", "Al", "P", "Al", "P", "Al", "P", "Al", "P", "In", "In", "In", "In", "P", "P", "P", "P", "Al", "P", "Al", "P", "Al", "P", "Al", "P", "In", "In", "In", "In", "P", "P", "P", "P", "Al", "P", "Al", "P", "Al", "P", "Al", "P", "P", "P", "P", "In", "P", "In", "In", "In", "Al", "Al", "Al", "P", "P", "Al", "P", "P", "P", "In", "In", "P", "P", "P", "In", "In", "Al", "P", "P", "Al", "Al", "Al", "P", "P", "N", "N", "N", "N", "N", "N", "N", "N", "Al", "Ta", "Ta", "Ta", "Ta", "Ta", "Ta", "Ta", "Ta", "Ta", "N", "N", "N", "N", "N", "N", "N", "N", "N", "N", "Ta", "Ta", "Ta", "Ta", "Ta", "Ta", "Ta", "Ta", "Ta", "Ta", "N", "N", "N", "N", "N", "N", "N", "N", "N", "N", "Ta", "Ta", "Ta", "Ta", "Ta", "Ta", "Ta", "Ta", "Ta", "Ta", "N", "N", "N", "N", "N", "N", "N", "N", "N", "N", "Ta", "Ta", "Ta", "Ta", "Ta", "Ta", "Ta", "Ta", "Ta", "Ta"], "cartesian_positions_angstrom": [[-11.794, 5.592, -18.041], [-6.969, 2.932, -17.892], [-15.049, 5.608, -17.785], [-2.221, 5.554, -17.789], [-5.362, 5.574, -17.852], [-13.437, 2.946, -17.938], [-10.425, 2.602, -17.818], [-0.613, 2.972, -17.839], [-3.828, 3.076, -17.826], [-8.861, 5.567, -17.877], [-7.121, 0.876, -16.84], [-3.864, 1.051, -16.704], [-0.521, 0.944, -16.791], [-8.735, 3.583, -16.769], [-2.334, 3.678, -16.485], [-5.414, 3.649, -16.471], [-15.116, 3.656, -16.457], [-10.378, 0.553, -16.404], [-12.049, 3.225, -16.364], [-8.768, 1.803, -15.679], [-10.486, 4.398, -15.761], [-2.217, 1.89, -15.493], [-5.542, 1.863, -15.5], [-0.59, 4.699, -15.537], [-7.166, 4.642, -15.646], [-3.879, 4.704, -15.48], [-15.242, 1.974, -15.472], [-11.952, 1.47, -15.559], [-13.45, 4.268, -15.455], [-12.782, 5.746, -14.541], [-9.308, 1.178, -14.155], [-14.671, 1.316, -14.001], [-2.138, 1.28, -13.871], [-5.741, 1.237, -13.884], [-7.52, 5.375, -13.966], [-0.35, 5.449, -13.85], [-3.925, 5.472, -13.795], [-12.051, 4.559, -12.358], [-10.064, 2.888, -12.347], [-14.015, 2.928, -12.144], [-5.976, 2.774, -11.907], [-2.013, 2.792, -11.875], [-7.962, 4.284, -11.95], [-0.051, 4.325, -11.846], [-3.998, 4.314, -11.79], [-10.051, 1.347, -10.214], [-14.001, 1.326, -10.124], [-12.019, 5.678, -10.191], [-6.029, 1.222, -9.946], [-8.07, 5.69, -10.037], [-2.0, 1.238, -9.919], [-16.005, 5.719, -9.958], [-4.011, 5.674, -9.879], [-10.064, 2.8, -8.098], [-13.982, 2.826, -8.061], [-6.069, 2.856, -8.008], [-1.972, 2.87, -7.99], [-12.017, 4.432, -8.1], [-8.077, 4.397, -8.025], [-15.995, 4.384, -7.992], [-4.021, 4.342, -7.946], [-12.035, 0.0, -6.018], [-14.041, 1.294, -6.018], [-8.024, 0.0, -6.018], [-10.03, 1.294, -6.018], [-4.012, 0.0, -6.018], [-6.018, 1.294, -6.018], [-16.047, 0.0, -6.018], [-2.006, 1.294, -6.018], [-14.041, 2.846, -4.012], [-10.03, 2.846, -4.012], [-6.018, 2.846, -4.012], [-2.006, 2.846, -4.012], [-12.035, 4.398, -4.012], [-8.024, 4.398, -4.012], [-4.012, 4.398, -4.012], [-16.047, 4.398, -4.012], [-12.035, 0.0, -2.006], [-14.041, 1.294, -2.006], [-8.024, 0.0, -2.006], [-10.03, 1.294, -2.006], [-4.012, 0.0, -2.006], [-6.018, 1.294, -2.006], [-16.047, 0.0, -2.006], [-2.006, 1.294, -2.006], [-14.041, 2.846, 0.0], [-10.03, 2.846, 0.0], [-6.018, 2.846, 0.0], [-2.006, 2.846, 0.0], [-12.035, 4.398, 0.0], [-8.024, 4.398, 0.0], [-4.012, 4.398, 0.0], [-16.047, 4.398, 0.0], [-12.035, 0.0, 2.006], [-14.041, 1.294, 2.006], [-8.024, 0.0, 2.006], [-10.03, 1.294, 2.006], [-4.012, 0.0, 2.006], [-6.018, 1.294, 2.006], [-16.047, 0.0, 2.006], [-2.006, 1.294, 2.006], [-14.041, 2.846, 4.012], [-10.03, 2.846, 4.012], [-6.018, 2.846, 4.012], [-2.006, 2.846, 4.012], [-12.035, 4.398, 4.012], [-8.024, 4.398, 4.012], [-4.012, 4.398, 4.012], [-16.047, 4.398, 4.012], [-12.035, 0.0, 6.018], [-14.041, 1.294, 6.018], [-8.024, 0.0, 6.018], [-10.03, 1.294, 6.018], [-4.012, 0.0, 6.018], [-6.018, 1.294, 6.018], [-16.047, 0.0, 6.018], [-2.006, 1.294, 6.018], [-8.024, 4.391, 7.958], [-12.096, 4.366, 7.991], [-3.96, 4.37, 7.996], [-10.058, 2.889, 7.971], [-0.011, 4.409, 8.105], [-5.992, 2.88, 7.983], [-14.104, 2.789, 8.099], [-1.962, 2.779, 8.115], [-8.033, 5.806, 9.848], [-12.063, 5.694, 9.949], [-3.993, 5.686, 9.966], [-10.079, 1.319, 9.941], [-5.984, 1.315, 9.962], [-0.016, 5.563, 10.234], [-14.076, 1.228, 10.153], [-1.993, 1.246, 10.199], [-8.048, 4.412, 11.695], [-10.065, 2.959, 11.862], [-6.017, 2.983, 11.867], [-12.084, 4.458, 11.947], [-3.983, 4.452, 11.961], [0.005, 4.064, 12.237], [-13.883, 2.665, 12.267], [-2.166, 2.68, 12.339], [-8.052, 5.574, 13.676], [-9.804, 1.392, 13.788], [-6.334, 1.417, 13.782], [-11.653, 5.676, 13.903], [-4.441, 5.753, 13.878], [-16.051, 3.935, 14.586], [-12.949, 1.948, 14.67], [-3.036, 1.822, 14.658], [0.001, 2.183, 15.43], [-8.042, 4.776, 15.34], [-1.425, 4.731, 15.512], [-14.626, 4.777, 15.489], [-11.316, 4.8, 15.491], [-9.661, 1.993, 15.4], [-4.836, 4.834, 15.401], [-6.397, 1.956, 15.449], [-4.83, 3.012, 15.744], [-13.121, 5.723, 16.361], [-0.01, 0.47, 16.393], [-11.337, 2.952, 16.368], [-3.095, 5.35, 16.579], [-8.057, 3.094, 16.422], [-14.286, 2.791, 16.597], [-1.658, 2.964, 16.7], [-9.6, 5.711, 16.608], [-6.438, 5.703, 16.672], [-6.435, 3.688, 17.708], [-3.77, 3.345, 17.262], [-11.284, 1.09, 17.676], [-9.635, 3.676, 17.701], [-4.745, 0.762, 17.83], [-12.779, 3.979, 17.781], [-8.129, 1.14, 17.66], [-14.466, 0.819, 17.815], [-1.676, 0.851, 17.732], [-15.96, 3.772, 17.899], [-0.05, 1.862, 18.828], [-14.379, 4.56, 19.169], [-3.196, 1.991, 18.809], [-1.679, 4.608, 19.003], [-6.459, 1.794, 18.817], [-4.74, 4.542, 18.822], [-9.676, 1.816, 19.104], [-8.012, 4.808, 18.802], [-12.918, 2.01, 18.886], [-11.066, 4.898, 18.761], [-14.49, 2.576, 20.265], [-12.729, 5.753, 20.132], [-1.505, 2.653, 20.255], [-0.087, 5.63, 20.154], [-4.933, 2.624, 20.178], [-3.168, 5.791, 20.088], [-8.019, 2.944, 20.089], [-6.371, 5.546, 20.185], [-11.229, 2.983, 20.006], [-9.627, 5.5, 20.229], [-1.634, 0.755, 21.536], [0.153, 3.755, 21.43], [-4.675, 0.712, 21.395], [-3.252, 3.747, 21.094], [-8.051, 0.932, 21.224], [-6.508, 3.652, 21.554], [-11.161, 1.058, 21.276], [-9.702, 3.628, 21.49], [-14.486, 0.624, 21.367], [-12.746, 3.669, 21.355], [0.115, 1.752, 22.552], [-14.234, 4.687, 22.655], [-3.339, 1.897, 22.508], [-1.613, 4.37, 22.549], [-6.379, 1.618, 22.578], [-4.783, 4.562, 22.536], [-9.597, 1.614, 22.663], [-8.139, 4.802, 22.553], [-12.829, 1.778, 22.577], [-11.232, 4.861, 22.526], [-3.152, 5.522, 23.674], [-1.701, 2.438, 23.74], [-6.396, 5.446, 23.86], [-4.922, 2.842, 23.854], [-9.629, 5.532, 24.02], [-7.991, 2.776, 23.64], [-12.686, 5.548, 24.006], [-11.15, 2.874, 23.649], [-0.021, 5.49, 23.843], [-14.469, 2.876, 23.806]]}}], "notes_on_the_results": {"notes": ["at this strain the contact's ideal crystal is unstable, and distorts in the cell as it does in the bulk; the interface energy is rough, since a thin film needn't distort just as that bulk does, and each 0.03 eV an atom between them is worth about 0.3 J/m², or 45% of the interface energy", "the search could add or remove atoms at the chemical potentials given, as if from a reservoir, and the interface energy includes what that gained; had the two crystals been their only source, with pure elements left over or the alloy's proportions shifted, the same cells would give 1.32 J/m², or less if those elements reacted in turn"]}, "run_times": ["structure search with the learned potential PET-MAD, 8 runs (104 to 271 atoms): 643 to 1,137 s each on 16 vCPUs (AMD EPYC).", "r²SCAN relaxation in our DFT code, 3 runs (173 to 231 atoms): 570 to 654 s each on 16 vCPUs (AMD EPYC).", "r²SCAN single point in our DFT code (173 atoms): 883 s on 16 vCPUs (Intel Xeon).", "r²SCAN single point in our DFT code (231 atoms): 273 s on 16 vCPUs (AMD EPYC).", "r²SCAN single point in our DFT code (227 atoms): 126 s on 60 vCPUs (Intel Xeon).", "relaxation of the strained bulk contact with the learned potential PET-MAD, 3 runs (2 atoms): 12 to 15 s each on 4 vCPUs (AMD EPYC).", "relaxations of a shaken bulk supercell with the learned potential PET-MAD, 3 runs (64 to 88 atoms): 73 to 78 s each on 16 vCPUs (AMD EPYC).", "r²SCAN relaxation of a bulk supercell of the contact in our DFT code, 3 runs (64 to 88 atoms): 349 to 1,161 s each on 16 vCPUs (Intel Xeon).", "r²SCAN single point of a bulk supercell of the contact in our DFT code, 6 runs (64 to 88 atoms): 43 to 427 s each on 16 vCPUs (AMD EPYC, Intel Xeon).", "r²SCAN single points of the bulk references in our DFT code (2 atoms): 4 s on 16 vCPUs (AMD EPYC)."]}